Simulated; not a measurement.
{"formula": "TlAcTe2", "space_group": "R-3m", "property": "spin–orbit splittings at the band edges", "method": {"name": "r²SCAN with spin–orbit coupling", "program": "dft", "known_error": "In our tests on 11 semiconductors with no atom heavier than tellurium, r²SCAN's split-off energies were typically 5% under the measured ones (in Carrier and Wei, arXiv:cond-mat/0403409), while its gaps are usually too narrow, and its spin splittings have had only one test against measurement (Sakano et al., arXiv:1205.3005)."}, "notes": ["The bands, and so the gap, were made self-consistent with spin–orbit coupling, with no atom moved.", "The crystal has an inversion, which with time reversal keeps every level twofold, so no band's spins are split.", "Coordinates of k are in the reciprocal axes of the conventional cell.", "The remaining notes are on the crystal's structure and ground state.", "The gap in r²SCAN+rVV10 is typically 20 to 30% too narrow, by our tests."], "structure": {"cell": {"a": 4.782, "c": 24.068}, "sites": [["Tl", "3a", 0, 0, 0], ["Ac", "3b", 0, 0, 0.5], ["Te", "6c", 0, 0, 0.2443]], "relaxed_in": "r²SCAN+rVV10", "starting_structure": "a calculated one from the Alexandria database"}, "values": {"r²SCAN_gap_without_the_coupling_eV": 1.54, "r²SCAN_gap_with_the_coupling_eV": 1.45, "valence_top_at": "zone-boundary point k = (0, 0, 1.5)", "conduction_bottom_at": "zone-boundary point k = (0, 0.5, 1)", "valence_spin_splitting_meV": 0, "valence_spin_splitting_coefficient_α_eV_Å": 0, "conduction_spin_splitting_meV": 0, "conduction_spin_splitting_coefficient_α_eV_Å": 0}, "ground_state": {"method": "r²SCAN+rVV10", "program": "dft", "energy_above_hull_meV_per_atom": 23, "magnetic_order": "none"}, "notes_on_the_results": {"notes": ["Without the coupling, the valence edge at the zone-boundary point k = (0, 0, 1.5) has three levels within 867 meV. With it, the second pair of levels there lies 695 meV lower than the first, and the third 1.39 eV lower. The closest fit to one threefold level has a split-off energy of 844 meV. That doesn't count as a value, since levels so far apart may be unrelated, and fit by chance.", "Without the coupling, the conduction edge isn't a threefold level that lies clear of the other bands, so it gets no split-off energy."]}, "run_times": {"this_property": ["r²SCAN single point, 2 runs (4 atoms): 6 s (64 k-points) and 11 s (256 k-points) on 4 vCPUs (Intel Xeon).", "r²SCAN single point with band energies, 2 runs (4 atoms, 64 k-points): 6 s (bands at 9 k-points) and 12 s (bands at 48 k-points) on 4 vCPUs (Intel Xeon).", "r²SCAN+SOC single point with band energies (4 atoms, 64 k-points, with a search for the band edges over many further k-points): 50 s on 16 vCPUs (Intel Xeon).", "Together these used 16 vCPU-minutes."]}}